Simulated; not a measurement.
{"formula": "Ba2SrRuO6", "space_group": "Fm-3m", "property": "Mössbauer parameters", "of": {"nucleus": "99Ru"}, "method": {"name": "r²SCAN", "program": "dft", "known_error": "In our tests its isomer shifts missed 11 measured ones by 0.06 mm/s on average, of a range of 1.9."}, "notes": ["The parameters are for atoms at rest. Velocities are for the γ ray of 89.4 keV.", "The hyperfine field rests on the calculated magnetic order, leaves out its orbital and dipolar parts, which can be as large, and isn't given as a value. In our tests on two oxides, with parallel spins, it was 0.9 and 2.9 times the measured one.", "The isomer shift is against Ru metal, from the density at the nucleus by a straight line that is fitted to the measured shifts of 11 sites. Four of those are complex ions, which we calculated in salts of our own choice.", "The remaining notes are on the crystal's structure and ground state.", "Without a U, r²SCAN can turn an insulating oxide or halide with moments into a metal.", "r²SCAN can give a metal moments that are too large, or that the real one lacks, and can choose the wrong order."], "caution": "The crystal's structure or ground state is in some doubt; see the notes after the results.", "values": {"sites": {"Ru": {"isomer_shift_mm_per_s": 0.38, "quadrupole_coupling_mm_per_s": 0, "contact_hyperfine_field_T": null}}}, "structure": {"cell": {"a": 8.546}, "sites": [["Ba", "8c", 0.25, 0.25, 0.25], ["Sr", "4a", 0, 0, 0], ["Ru", "4b", 0.5, 0.5, 0.5], ["O", "24e", 0.2767, 0, 0]], "relaxed_in": "r²SCAN", "starting_structure": "a calculated one from the Alexandria database"}, "ground_state": {"method": "r²SCAN", "program": "dft", "energy_above_hull_meV_per_atom": 14, "magnetic_order": "ferromagnetic"}, "notes_on_the_results": {"notes": ["At Ru the calculation gives a contact hyperfine field of −36.7 T, counted as positive along the crystal's net spin moment.", "By Löwdin's projections, Ru's d orbitals hold 5.87 electrons. These counts move charge from anions to cations, so they compare only between sites with like neighbours, and to about 0.03 electron.", "The remaining notes are on the crystal's structure and ground state.", "Another structure of this formula, one built by analogy with a form of Ba₂SrOsO₆, in space group I4/m, lies 12 meV per atom below the crystal.", "The Ru ions lie on a symmetry axis and, by a rough count from the net moment, may have their d level partly filled. Uniform strains that split it led to no clearly lower state, but no run started from a Jahn–Teller distortion that alternates from ion to ion. So r²SCAN could have missed a gap that needs such a distortion, or an order of the orbitals or charges.", "The ground state leaves out spin–orbit coupling, which is strong on Ru, and can change or remove the moments, and with them the order and any gap."]}, "run_times": {"this_property": ["r²SCAN single point with electric field gradients, 2 runs (10 atoms, spin-polarised): 14 s (11×11×11 k-mesh) and 20 s (14×14×14 k-mesh) on 16 vCPUs.", "r²SCAN single point (10 atoms, 8×8×8 k-mesh, spin-polarised): 24 s on 4 vCPUs (Intel Xeon).", "Together these used 11 vCPU-minutes."]}}